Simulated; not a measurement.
{"material": "amorphous Zr₃₃Ti₃₀Hf₂₃Al₁₄ oxide", "nominal_atomic_percent": {"Al": 4.78, "Hf": 7.85, "O": 65.87, "Ti": 10.24, "Zr": 11.26}, "how_its_cells_were_made": "The learned potential PET-MAD-S 1.6 cooled 6 melts of about 98 atoms (starting temperature 3600 to 4300 K) at 80 to 95 K/ps, with its pressure corrected to DFT's, to 45% of their starting temperature, and then to 300 K in a few ps. VASP, in r²SCAN+rVV10 without spin, then relaxed each glass's atoms and volume at 0 K. Springs kept the hot anions from pairing. So fast a quench leaves more disorder than a real glass has, and the composition may really crystallise or unmix.", "cell": "Number 4 of 6. One cell's values scatter about the glass's.", "atoms_in_the_cell": {"Al": 4, "Hf": 8, "O": 64, "Ti": 10, "Zr": 11}, "structure": {"method": "A learned potential's quench, last relaxed in r²SCAN+rVV10 by our DFT code.", "cubic_cell_side_angstrom": 10.375, "positions_angstrom": {"Al": [[2.21, 7.85, 4.51], [9.96, 6.96, 3.29], [1.38, 0.51, 5.39], [4.29, 10.06, 5.2]], "Hf": [[5.03, 9.65, 10.23], [8.11, 3.74, 0.09], [6.03, 4.32, 7.07], [2.56, 5.29, 2.18], [0.77, 5.58, 9.56], [9.42, 2.42, 7.71], [4.49, 2.72, 4.67], [10.19, 1.71, 2.93]], "O": [[1.73, 4.7, 5.65], [6.49, 5.43, 0.25], [8.79, 6.0, 4.16], [1.6, 1.88, 4.15], [6.37, 9.55, 8.61], [8.13, 1.96, 9.29], [5.96, 2.4, 7.89], [2.35, 6.54, 0.35], [6.07, 6.2, 3.49], [6.36, 3.4, 5.3], [4.28, 0.89, 3.58], [7.41, 6.95, 8.56], [2.76, 9.63, 9.62], [9.37, 3.59, 6.03], [6.73, 0.06, 3.16], [2.52, 9.61, 4.37], [1.22, 9.72, 6.86], [1.45, 1.47, 1.52], [1.31, 9.13, 1.66], [7.91, 4.23, 8.24], [10.2, 3.61, 3.65], [4.44, 6.19, 1.54], [1.41, 4.19, 0.68], [3.21, 1.04, 6.07], [4.53, 0.72, 8.74], [6.28, 2.81, 0.63], [3.71, 4.11, 3.44], [4.95, 4.36, 8.8], [9.54, 2.47, 0.96], [4.22, 9.17, 6.85], [8.22, 8.78, 3.98], [2.57, 2.28, 9.26], [3.17, 6.95, 3.42], [9.2, 0.12, 1.95], [2.6, 5.45, 8.45], [4.75, 7.77, 9.39], [7.35, 5.56, 6.11], [8.91, 7.57, 1.96], [4.92, 6.28, 7.01], [0.47, 7.78, 4.63], [4.26, 1.03, 0.98], [6.71, 8.6, 6.27], [0.65, 7.76, 9.23], [0.01, 5.9, 7.66], [6.37, 8.13, 1.4], [10.08, 0.36, 4.61], [0.25, 0.96, 9.16], [5.82, 0.69, 5.66], [8.48, 8.96, 10.31], [3.97, 4.06, 0.72], [8.95, 7.55, 6.46], [3.95, 8.95, 1.59], [0.84, 6.01, 2.6], [5.06, 8.64, 4.25], [0.06, 3.61, 9.03], [6.73, 0.24, 0.73], [9.22, 5.57, 10.3], [5.82, 2.8, 3.08], [2.41, 7.18, 6.17], [8.15, 0.9, 6.87], [7.79, 4.29, 2.18], [4.08, 3.92, 6.3], [8.29, 1.98, 3.83], [0.83, 1.92, 6.68]], "Ti": [[0.74, 3.31, 5.28], [5.5, 8.11, 7.52], [7.85, 9.22, 2.08], [5.83, 1.26, 2.11], [1.04, 2.56, 10.36], [6.28, 0.69, 7.46], [1.83, 8.36, 0.15], [3.11, 5.5, 6.71], [4.87, 7.63, 2.78], [8.52, 5.99, 7.54]], "Zr": [[4.28, 5.88, 9.87], [8.17, 4.05, 4.22], [4.64, 2.6, 9.7], [7.24, 7.25, 4.88], [8.98, 0.48, 10.31], [2.48, 0.59, 8.02], [7.83, 7.04, 0.22], [0.47, 7.8, 6.82], [2.78, 0.13, 2.32], [5.69, 4.56, 2.01], [7.99, 0.28, 4.87]]}}, "density": {"method": "The volume that VASP's r²SCAN+rVV10 gave after the learned potential's quench.", "known_error": "It was 4% from the measured density (root mean square) in 45 oxide glasses and dense films.", "g_per_cm3": 6.01}, "thermal_conductivity": {"method": "Calculated by the harmonic theory of Allen and Feldman, in r²SCAN+rVV10 without spin, by our plane-wave PAW DFT code. That relaxed the cell's atoms again at its volume, to 0.003 eV/Å, and found its force constants by perturbation theory, at 500 eV and Γ. They were interpolated to 4×4×4 wavevectors, with the long-ranged forces of the Born charges. A mode's diffusivity sums its couplings to the others by the heat flux, and we gave that sum's delta function a Gaussian's standard deviation of 1.3 meV, which is four spacings of the lower half of the modes. The modes have Bose–Einstein statistics, and the structure is frozen at every temperature. Anharmonicity, the long free paths of sound waves, any electrons' heat and a film's interfaces are left out.", "known_error": "It usually reads low, and it failed its check on films. For about 55 bulk oxide glasses at room temperature, it gave a median 0.8 of the measured value, and 0.65 to 1.1 for eight in ten. About a quarter of those were measured as diffusivities, which we multiplied by our own heat capacities. For 19 oxide and nitride films the median was 0.8 too, but that range was 0.5 to 1.6, and it predicted the changes between one laboratory's films no better than assuming none. In–Zn and In–Ga–Zn oxides read 0.45 to 0.75, and no oxide of Hf or Zr could be checked. Other temperatures are nearly unchecked, and the cold values can be much lower still, as Si₃N₄'s was at 100 K.", "at_300_k_w_per_m_k": 1.01, "along_x_y_and_z_at_300_k_w_per_m_k": [0.966, 1.04, 1.01], "by_temperature_w_per_m_k": {"100 K": 0.442, "150 K": 0.648, "200 K": 0.807, "250 K": 0.922, "300 K": 1.01, "400 K": 1.11, "500 K": 1.17, "600 K": 1.21}}, "dielectric_response": {"method": "Perturbation theory in r²SCAN+rVV10 by our DFT code, on a shifted 2×2×2 mesh, with the ions' part from the harmonic modes at Γ. One soft mode can dominate that part in a cell.", "known_error": "These weren't themselves checked against measurements. In 356 oxide cells both constants were a median 2% above those of a method in VASP, whose static constant erred by about 25% against measured oxides. That one was 1.6 to 1.8 times too high for five of nine films with much La or Zr, and only 0.4 to 0.6 of the four highest measured constants, those of Nb₂O₅, SrTa₂O₆, LaLuO₃ and a bismuth borate.", "electronic_dielectric_constant": 4.77, "static_dielectric_constant": 22.8, "mean_born_charges_e": {"Al": 3.27, "Hf": 5.17, "O": -2.5, "Ti": 4.71, "Zr": 5.29}}, "run_times": ["r²SCAN+rVV10 relaxation, perturbation theory with a field and Allen–Feldman sums in our DFT code (97 atoms): 515 s on 16 vCPUs (AMD EPYC)."]}